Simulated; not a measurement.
{"what": "the O 1s, Hf 4f and Ti 2p XPS lines at a defect", "defect": "H in place of O", "place": "2.6 Å from the electrode's outer plane at interface 1", "stack": "amorphous HfO₂ between TiN(001) electrodes with 5.2 more O per nm²", "series": ["XPS lines: Impurities in place of O at interface 1, in a stack of amorphous HfO₂ between TiN(001) electrodes with 5.2 more O per nm², by the element", "XPS lines: H in place of O at the interface, for amorphous HfO₂ between electrodes, by the electrode"], "model": "The clean cell has 301 atoms and an area of 116 Å², with sides of 10.8 and 10.8 Å. It repeats the electrode and the oxide with no vacuum, so it's a shorted capacitor with two interfaces, whose outer planes of metal are 20.0 Å apart. The electrode is 5 atomic planes of rock-salt TiN(001). It has r²SCAN's lattice. The oxide has 6 O atoms beyond its formula for each interface. So thin a glass lies partly in layers along the electrodes. In r²SCAN this glass's bands lie about 0.3 eV higher in its middle than near its faces, which a charged defect feels. The learned potential PET-MAD melted the oxide and cooled it over 19 ps to its bulk's density, with springs that kept the electrode whole and the layers from mixing. r²SCAN took the lowest of 3 such stacks, tried 14 local disturbances on it (none of the last round lowered it by over 0.06 eV), and relaxed its atoms and period. It is one model, and a real interface has many structures. A barrier comes from a straight line through the oxide's inner potentials, extended towards the metal, though in a glass they can bend. ", "method": "XPS binding energies by ΔSCF in VASP 6.6.1, with plane waves to 420 eV and PAW potentials, in the meta-GGA r²SCAN, the meta-GGA LAK and the GGA PBEsol, each self-consistent. A binding energy is the total energy with one core electron taken from one atom, less the ground state's, with the atoms held. The valence electrons relax about the hole. The hole is spherical and has no spin, and the other core electrons are frozen, so there are no multiplets, spin–orbit splittings, satellites or widths. The structures were relaxed beforehand in our DFT code's r²SCAN. The runs have the one k-point (¼, ¼, 0), 0.2 eV of Gaussian smearing and no spin. The electron goes to the Fermi level, so the cell stays neutral. The hole's periodic images are removed by this study's own model of a Gaussian charge between grounded plates, with the oxide's calculated optical permittivity. The metal's electrons screen the hole, partly on its own atom, whose gain is counted in the bands within about 1 eV of the Fermi level. Holes are made only in the metal and within about 5.5 Å of it, since in so small a cell a further one and its images can pull the oxide's conduction band down to the Fermi level. The defect has the lowest form that a search found near its site, from starts that were built by rule or proposed by learned potentials. It's named as it was built, and its bonds show what it became. Only a few of the added and near atoms have a hole. Most near ones were picked for a bond to an added atom or for the largest change of their potential in our DFT code, so they aren't typical. The Fermi level sets its charge. Its own images are removed by that model too, with the static permittivity and a charge that is fitted to the far atoms' levels. The PAW files are H, Hf_sv_GW, N, O and Ti_sv. Where mixing didn't settle, a run went on by direct minimisation, and any error from FEXCP is that first try's.", "known_errors": "Against measurements, this study's HSE06 values (r²SCAN's at metals) were off on average by 0.32 eV (28.4%) in 55 shifts of atoms at interfaces or defects (with the right sign in 50 of the 51 of 0.3 eV or more), 0.33 eV (12.1%) in 16 shifts between layers (with the right sign in 16 of the 16 of 0.3 eV or more) and 0.42 eV (42% of a typical shift of 1 eV) in 38 lines counted from another element's or from a metal's Fermi level. Our marks are 25% with nine right signs in ten for each of the first two groups, and 0.5 eV for the third. By those, the first misses. Without GeO₂'s values, whose miss led us to change Ge's PAW file, the first group was 0.29 eV (26.6%) off, and the first misses. 49 more measured values have no calculated one. A measured peak's assignment to a bonding is itself often inferred, and some were measured on another shell, as Ga's and Ge's 3d. Of the shifts in the first two groups, O's 12 were 0.50 eV (32.1%) off. As a test of the frozen core, HSE06's shifts between gas molecules were set against all-electron ΔSCF in PySCF: O 1s was, on average over 15 shifts, 0.02 eV (1%) off; Hf 4f was, on average over 3 shifts, 0.29 eV (21%) too large; Ti 2p was, in one shift, 0.29 eV (7%) too large. The oxide's binding energies include this model's interface dipole, and are probably too high: against 18 measurements, such stacks' barriers for electrons in our DFT code's HSE06 were 0.8 eV off on average (25%) with oxidised interfaces and 1.3 eV (42%) with stoichiometric ones, mostly too low. In r²SCAN, in two stacks on Ru, a 4 × 4 mesh of k-points lowered the metal's line by 0.12 to 0.13 eV, which can be most of a metal atom's shift, and six of the oxide's by up to 0.06 eV (6% of a shift of 1 eV). In four stacks, twice the area moved eight of the oxide's lines by −0.07 to +0.12 eV. It raised most those whose hole draws part of an electron into the oxide, as happens where the barrier is low. ", "notes": ["With the defect, H302 lies 2.8 Å from the site of O287, on which it was put.", "In r²SCAN this glass's bands lie about 0.3 eV higher in its middle than near its faces, which a charged defect feels. ", "A hole within 3.5 Å of the metal can take much of an electron from it. Its value is then that of this well-screened state, which lies up to about 1 eV under the poorly screened one, may hold only part of the line's intensity, and doesn't count in a mean line. That is so in r²SCAN, LAK and PBEsol for Hf199 with the defect."], "conventions": "A shift is positive where the binding energy is higher, and counts from a layer's mean line in the clean stack: O 1s and Hf 4f from that of the amorphous HfO₂ and Ti 2p from that of the electrode. A mean line is that of the layer's regular inner atoms, with their mean initial state and the mean screening of up to three of them. In the oxide they are those 3 to 5.5 Å from the metal, which screens them more than it would a thick film, and so unevenly that this zero is uncertain by a few tenths of an eV. A shift's initial-state part is that of the core's Kohn–Sham level in the ground state, and its final-state part is the rest, which comes from how the hole is screened. Each binding energy is calculated as a difference from the same line in a gas, and put on an absolute scale by the measured O 1s at 539.9 eV in H₂O (as given in Huang, J. Chem. Theory Comput., 20, 7990, 2024) and Ti 2p₃/₂ at 465.4 eV in TiCl₄ (as given in Kahk, Faraday Discuss., 236, 364, 2022). A shift uses no measured value. Bader charges are our DFT code's, in r²SCAN, without the hole. Atoms keep their numbers in the clean stack. A depth counts from the plane that divides two layers, which an interface's own atoms can lie on either side of. Added atoms follow the last. A change is an atom's binding energy with the defect, less its own in the clean stack. Places in Å count from the defect's centre, with z across the layers.", "mean_lines_of_the_clean_stack": [{"line": "Ti 2p", "layer": "electrode", "inner_atoms": 13, "of_which_a_hole_counts_in_the_mean": 1, "shift_eV": "the zero", "Ti 2p₃/₂ binding energy from the Fermi level, eV": {"r²SCAN": 455.06, "LAK": 454.93, "PBEsol": 455.51}, "standard_deviation_of_their_initial_state_shifts_in_PBEsol_eV": 0.03}, {"line": "Hf 4f", "layer": "amorphous HfO₂", "inner_atoms": 15, "of_which_a_hole_counts_in_the_mean": 3, "shift_eV": "the zero", "Hf 4f binding energy from the Fermi level, less that of gaseous HfF₄ from the vacuum, eV": {"r²SCAN": -8.79, "LAK": -8.65, "PBEsol": -8.79}, "standard_deviation_of_their_initial_state_shifts_in_PBEsol_eV": 0.24, "part of the line that is screening by the other layers, in the continuum model, eV": -0.33}, {"line": "O 1s", "layer": "amorphous HfO₂", "inner_atoms": 31, "of_which_a_hole_counts_in_the_mean": 3, "shift_eV": "the zero", "O 1s binding energy from the Fermi level, eV": {"r²SCAN": 530.04, "LAK": 530.01, "PBEsol": 530.18}, "standard_deviation_of_their_initial_state_shifts_in_PBEsol_eV": 0.27, "part of the line that is screening by the other layers, in the continuum model, eV": -0.31}], "the_same_atoms_in_the_clean_stack": [{"atom": "O188", "place": "2.0 Å into the amorphous HfO₂ from the electrode's outer plane at interface 1", "bonds_angstrom": {"Ti125": 1.807, "Hf262": 2.116, "Hf199": 2.416}, "bond_angles_degrees": [90, 113, 130], "bader_charge": -1.2, "O 1s shift, eV": {"r²SCAN": -0.34, "LAK": -0.33, "PBEsol": -0.35}, "parts_of_PBEsol's_shift_eV": {"initial_state": 0.38, "final_state": -0.73}, "O 1s binding energy from the Fermi level, eV": {"r²SCAN": 529.7, "LAK": 529.68, "PBEsol": 529.83}, "its_gain_of_electrons_with_the_hole_in_r²SCAN": 0.0}, {"atom": "Hf199", "place": "3.3 Å into the amorphous HfO₂ from the electrode's outer plane at interface 1", "bonds_angstrom": {"O209": 2.072, "O145": 2.215, "O287": 2.224, "O293": 2.229, "O236": 2.243, "O265": 2.248, "O294": 2.328, "O188": 2.416}, "bader_charge": 2.76, "Hf 4f shift, eV": {"r²SCAN": 0.61, "LAK": 0.61, "PBEsol": 0.57}, "parts_of_PBEsol's_shift_eV": {"initial_state": 0.76, "final_state": -0.19}, "Hf 4f binding energy from the Fermi level, less that of gaseous HfF₄ from the vacuum, eV": {"r²SCAN": -8.18, "LAK": -8.04, "PBEsol": -8.22}, "its_gain_of_electrons_with_the_hole_in_r²SCAN": 0.27}, {"atom": "Ti129", "place": "0.4 Å outside the electrode's outer plane at interface 1", "bonds_angstrom": {"O287": 1.729, "N122": 2.109, "N111": 2.136, "N121": 2.161, "N127": 2.252, "N99": 2.579}, "bader_charge": 2.05, "Ti 2p shift, eV": {"r²SCAN": 0.86, "LAK": 0.9, "PBEsol": 0.73}, "parts_of_PBEsol's_shift_eV": {"initial_state": 0.23, "final_state": 0.5}, "Ti 2p₃/₂ binding energy from the Fermi level, eV": {"r²SCAN": 455.92, "LAK": 455.83, "PBEsol": 456.23}}], "with_the_defect": [{"place": "2.6 Å into the amorphous HfO₂ from the electrode's outer plane at interface 1", "new_bonds_angstrom": {"O188–H302": 0.97}, "atoms_with_a_hole": [{"atom": "O188", "which": "bonded to the added H", "place": "2.1 Å into the amorphous HfO₂ from the electrode's outer plane at interface 1", "bonds_angstrom": {"H302": 0.972, "Ti125": 2.204, "Hf262": 2.329, "Hf199": 2.352}, "bader_charge": -1.32, "O 1s shift, eV": {"r²SCAN": 1.86, "LAK": 2.02, "PBEsol": 1.65}, "parts_of_PBEsol's_shift_eV": {"initial_state": 1.32, "final_state": 0.33}, "O 1s binding energy from the Fermi level, eV": {"r²SCAN": 531.9, "LAK": 532.04, "PBEsol": 531.83}, "its_gain_of_electrons_with_the_hole_in_r²SCAN": 0.0, "change_eV": {"r²SCAN": 2.2, "LAK": 2.36, "PBEsol": 2.0}, "parts_of_PBEsol's_change_eV": {"initial_state": 0.94, "final_state": 1.06}}, {"atom": "Hf199", "which": "2.8 Å from the defect's centre", "place": "3.5 Å into the amorphous HfO₂ from the electrode's outer plane at interface 1", "bonds_angstrom": {"O236": 2.04, "O209": 2.058, "O293": 2.137, "O265": 2.193, "O294": 2.223, "O145": 2.256, "O188": 2.352}, "bader_charge": 2.72, "Hf 4f shift, eV": {"r²SCAN": 0.51, "LAK": 0.51, "PBEsol": 0.48}, "parts_of_PBEsol's_shift_eV": {"initial_state": 0.67, "final_state": -0.19}, "Hf 4f binding energy from the Fermi level, less that of gaseous HfF₄ from the vacuum, eV": {"r²SCAN": -8.28, "LAK": -8.14, "PBEsol": -8.31}, "its_gain_of_electrons_with_the_hole_in_r²SCAN": 0.38, "change_eV": {"r²SCAN": -0.1, "LAK": -0.1, "PBEsol": -0.09}, "parts_of_PBEsol's_change_eV": {"initial_state": -0.1, "final_state": 0.01}}, {"atom": "Ti129", "which": "4.1 Å from the defect's centre", "place": "0.3 Å into the electrode from the electrode's outer plane at interface 1", "bonds_angstrom": {"N99": 1.935, "N111": 2.069, "N127": 2.108, "N121": 2.11, "N122": 2.121}, "bader_charge": 1.89, "Ti 2p shift, eV": {"r²SCAN": 0.28, "LAK": 0.31, "PBEsol": 0.19}, "parts_of_PBEsol's_shift_eV": {"initial_state": 0.18, "final_state": 0.01}, "Ti 2p₃/₂ binding energy from the Fermi level, eV": {"r²SCAN": 455.34, "LAK": 455.24, "PBEsol": 455.7}, "change_eV": {"r²SCAN": -0.58, "LAK": -0.59, "PBEsol": -0.53}, "parts_of_PBEsol's_change_eV": {"initial_state": -0.05, "final_state": -0.48}}], "near_atoms_angstrom": {"H302": [0.0, 0.0, 0.0], "O188": [-0.76, 0.37, -0.48], "O252": [0.99, 0.87, 1.33], "O132": [2.31, -1.06, -0.62], "Hf176": [2.22, -0.64, 1.33], "Hf262": [-0.58, 2.62, 0.08], "Ti125": [-0.38, 0.36, -2.65], "O216": [1.06, -2.31, 1.19], "O145": [-1.33, -0.7, 2.38], "Hf199": [-2.66, 0.37, 0.91], "O293": [-1.43, 1.84, 1.85], "N121": [0.04, -1.7, -2.63], "N113": [1.72, 0.82, -2.68], "O265": [-2.58, 1.99, -0.57], "O282": [1.33, 2.97, -0.6], "Hf157": [0.01, 0.87, 3.22], "Ti124": [2.14, -1.25, -2.37], "Ti129": [-2.02, -2.11, -2.83]}, "PBEsol's initial-state changes of the near atoms' lines, with no hole, eV": {"O188 1s": 0.94, "O252 1s": 0.27, "O132 1s": 0.12, "Hf176 4f": 0.09, "Hf262 4f": 0.23, "Ti125 2p": 0.07, "O216 1s": 0.17, "O145 1s": 0.15, "Hf199 4f": -0.1, "O293 1s": 0.21, "N121 1s": 0.29, "N113 1s": 0.13, "O265 1s": 0.1, "O282 1s": 0.14, "Hf157 4f": 0.17, "Ti124 2p": 0.14}}], "agreement_of_the_functionals_on_the_changes": {"margin": 0.1, "all methods": {"on_each_atom's_sign": {"agree": 2, "disagree": 0, "too_close_to_tell": 1}, "on_each_pair's_order": {"agree": 3, "disagree": 0}}, "LAK against r²SCAN": {"on_each_atom's_sign": {"agree": 2, "disagree": 0, "too_close_to_tell": 1}, "on_each_pair's_order": {"agree": 3, "disagree": 0}, "mean_difference": 0.05, "mean_absolute_difference_as_percent_of_the_mean_size": 5.9, "mean_absolute_difference_in_changes_between_atoms_as_percent_of_their_mean_size": 6.1}, "PBEsol against r²SCAN": {"on_each_atom's_sign": {"agree": 2, "disagree": 0, "too_close_to_tell": 1}, "on_each_pair's_order": {"agree": 3, "disagree": 0}, "mean_difference": -0.0467, "mean_absolute_difference_as_percent_of_the_mean_size": 9.0, "mean_absolute_difference_in_changes_between_atoms_as_percent_of_their_mean_size": 9.0}}, "median minutes for one hole on 32 CPUs, with each functional starting from the last one's orbitals": {"PBEsol": 14.8, "r²SCAN": 11.2, "LAK": 12.7}, "run_times": ["single points of the ground state in VASP, in PBEsol, then r²SCAN, then LAK, 2 runs (301 atoms): 2,911 to 3,814 s each on 32 vCPUs (AMD EPYC).", "single points with a core hole in VASP, in PBEsol, then r²SCAN, then LAK, 13 runs (301 atoms): 1,763 to 3,103 s each on 32 vCPUs (AMD EPYC, Intel Xeon)."]}